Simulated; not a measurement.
{"formula": "YMg7", "space_group": "I4/mmm", "property": "orbital make-up of the electronic states", "method": {"name": "r²SCAN, with Löwdin's projections of the states", "program": "our DFT code", "known_error": "In our tests on 61 crystals, our DFT code and VASP agreed within 0.05 eV on a centre and 1 point on a share nine times in ten, but another choice of orbitals often changes a share by 10 to 60% of itself, and typically moves a centre by 0.1 eV, or by 0.3 for an early metal's d and 0.7 for a metal's p."}, "notes": ["Our DFT code projects the states on free atoms' orbitals, made orthogonal by Löwdin's method, and our own script averages over energy, so counts and shares are approximate.", "A shell's centre is the mean energy of the middle 80% of its filled states, over all its element's atoms, and its marks are the means around their 10% and 90% points. Its count includes its share of the bonds, so a formally empty shell has one too.", "Energies are from the Fermi level, and states are counted down to −17 eV. A shell may have gaps between its marks, so its centre is a mean and needn't be a level. Weight in a distant band can pull a mark far out, and the centre too.", "Densities of states are of both spins, and are converged to about 5%, except beside narrow peaks and in dips. Those at the Fermi level are averaged over about 0.1 eV, so beside a steep edge they take in its tail.", "The d shell of Y is wide enough to take in part of the neighbours' states, so its weight in the filled states and at the Fermi level can be too high."], "caution": "Some of these results are doubtful; see the notes after them.", "structure": {"cell": {"a": 4.598, "c": 18.148}, "sites": [["Y", "2a", 0, 0, 0], ["Mg", "2b", 0, 0, 0.5], ["Mg", "4e", 0, 0, 0.2453], ["Mg", "8g", 0, 0.5, 0.1305]], "relaxed_in": "r²SCAN", "starting_structure": "a calculated one from the Alexandria database"}, "values": {"filled_shells": {"Y 4d": {"electrons_per_atom": 3.0, "centre_eV": -1.09, "lower_mark_eV": -3.0, "upper_mark_eV": -0.2}}, "states_at_the_fermi_level_per_eV_per_atom": 0.48, "mean_states_per_eV_per_atom_in_ranges_from_the_fermi_level": {"−1.5 to 0 eV": 0.54, "−0.3 to 0 eV": 0.52, "0 to 0.3 eV": 0.47, "0 to 1.5 eV": 0.46}, "shares_at_the_fermi_level_percent": {"Y 4d": 40, "the rest": 60}, "states_at_the_fermi_level_per_eV_per_atom_of_its_element": {"Y 4d": 1.52}}, "ground_state": {"method": "r²SCAN", "program": "our DFT code", "energy_above_hull_meV_per_atom": 10, "magnetic_order": "none"}, "notes_on_the_results": {"notes": ["Within 1.5 eV of the Fermi level the density of states, per eV and atom and averaged over about 0.1 eV, is highest (0.65) at −0.45 eV. Within 1.5 eV of the Fermi level it is lowest (0.38) at +0.45 eV.", "The rest of the states lies in shells that aren't named, such as most elements' outer s, or in no orbital, as between the atoms. At the Fermi level it is so large that the named shells are a poor description. Most metals' empty p shells aren't projected on, so their neighbours' counts and shares take in part of that weight.", "The remaining notes are on the crystal's structure and ground state.", "Learned potentials relaxed some other structures of this formula and put them higher, and DFT didn't calculate them, so one may still be lower."]}, "run_times": {"this_property": ["Our DFT code, r²SCAN single point with density of states (8 atoms, 8×8×8 k-mesh, 15×15×15 k-mesh for the density of states): 17 s on 16 vCPUs (AMD EPYC)."]}}